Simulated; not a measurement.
{"formula": "C16H14N2O5", "space_group": "P-1", "property": "relaxed structure and formation energy", "method": {"name": "r²SCAN+rVV10", "program": "dft", "known_error": "On molecular and organic crystals with hydrogen in our tests, none with a Hubbard U, it put 14 formation energies 0.1 eV per atom below their measured enthalpies, and made volumes 5% too small, on average. Its competing phases and elements may have used any of our builds. Put on one zero, their energies agreed within 0.13 meV per atom in nine of ten, but about one magnetic run in fifty ended in another state."}, "notes": ["The hull is built from a list of measured and predicted phases of these elements, in the same method. Most of those were relaxed by a learned potential and then loosely by DFT, which in a few left the potential's cell as it was.", "The formation energy leaves out zero-point energy, which matters with so much hydrogen.", "The cohesive energy is relative to free atoms, and not to free molecules.", "An organic compound can lie far above the hull and still keep, since its bonds change only over high barriers.", "The groups are judged by their atoms' distances, and leave out bonds to metals.", "A label such as C1 counts that element's sites, in the structure's order.", "The formation energy is relative to graphite, H₂ molecules, O₂ molecules and N₂ molecules.", "Our list of phases has no other structure of this formula, so none was compared."], "caution": "Some of these results are doubtful; see the notes after them.", "values": {"formation_energy_eV_per_atom": -0.121, "energy_above_hull_meV_per_atom": 377, "cohesive_energy_eV_per_atom": 4.98, "band_gap_eV": 1.13, "gap_is_direct": false, "least_direct_gap_eV": 1.18, "density_g_per_cm3": 1.53, "volume_Å3_per_atom": 9.22, "magnetic_order": "none", "covalent_groups_of_non_metals_per_formula_unit": {"C16H14N2O5": 1}, "dimensions_of_bonding": 0, "is_polar": false, "nearest_neighbours_Å": {"H–O": 0.98, "C–H": 1.08, "O–N": 1.23, "C–O": 1.34, "C–C": 1.36}, "neighbours": {"C1 and C16": "3 H at 1.09 to 1.10 Å and 1 C at 1.50 Å", "C2, C8, C9 and C12": "3 C at 1.38 to 1.50 Å", "C3, C5, C7, C10, C13, C14 and C15": "1 H at 1.08 to 1.09 Å and 2 C at 1.36 to 1.44 Å (C–C–C 119 to 126°)", "C4 and C11": "2 C at 1.38 to 1.42 Å and 1 N at 1.43 to 1.45 Å", "C6": "1 O at 1.34 Å and 2 C at 1.41 Å", "H1, H2, H3, H4, H5, H6, H8, H9, H10, H11, H12, H13 and H14": "1 C at 1.08 to 1.10 Å", "H7": "1 O at 0.98 Å, facing 1 O at 1.84 Å (O–H···O 145°)", "O1, O2, O4 and O5": "1 N at 1.23 to 1.24 Å", "O3": "1 H at 0.98 Å and 1 C at 1.34 Å", "N1 and N2": "2 O at 1.23 to 1.24 Å (123 to 124° apart) and 1 C at 1.43 to 1.45 Å"}, "lowest_mixture_of_other_formulas": [{"formula": "C", "share_of_atoms": 0.419}, {"formula": "(NH4)2CO3·H2O", "space_group": "Pnma", "share_of_atoms": 0.23, "formation_energy_eV_per_atom": -0.855, "structure_is_from": "OQMD"}, {"formula": "NH3·H2O", "space_group": "Pbca", "share_of_atoms": 0.189, "formation_energy_eV_per_atom": -0.675}, {"formula": "H2O", "space_group": "R-3", "share_of_atoms": 0.162, "formation_energy_eV_per_atom": -1.067, "structure_is_from": "the Materials Project"}], "energy_above_that_mixture_meV_per_atom": 377}, "structure": {"cell": {"a": 6.76, "b": 7.514, "c": 15.144, "alpha": 83.15, "beta": 73.43, "gamma": 67.78}, "sites": [["C", "2i", 0.0562, 0.4313, 0.3634], ["C", "2i", 0.1409, 0.2243, 0.3376], ["C", "2i", 0.1546, 0.1693, 0.2516], ["C", "2i", 0.2233, 0.1219, 0.8992], ["C", "2i", 0.2408, 0.0744, 0.8113], ["C", "2i", 0.2123, 0.079, 0.4018], ["C", "2i", 0.2278, 0.038, 0.0637], ["C", "2i", 0.2355, 0.9745, 0.2273], ["C", "2i", 0.2594, 0.9845, 0.9717], ["C", "2i", 0.2598, 0.916, 0.1367], ["C", "2i", 0.3051, 0.8831, 0.7912], ["C", "2i", 0.2965, 0.8825, 0.3803], ["C", "2i", 0.3038, 0.834, 0.2937], ["C", "2i", 0.3171, 0.7916, 0.9469], ["C", "2i", 0.343, 0.7404, 0.8591], ["C", "2i", 0.379, 0.735, 0.4498], ["H", "2i", 0.177, 0.4635, 0.3872], ["H", "2i", 0.0995, 0.2811, 0.2025], ["H", "2i", 0.0943, 0.5323, 0.5799], ["H", "2i", 0.02, 0.5244, 0.3045], ["H", "2i", 0.2104, 0.1841, 0.7587], ["H", "2i", 0.1786, 0.1897, 0.0749], ["H", "2i", 0.2451, 0.0321, 0.5264], ["H", "2i", 0.2506, 0.7472, 0.5144], ["H", "2i", 0.3147, 0.7618, 0.1277], ["H", "2i", 0.3684, 0.6827, 0.2764], ["H", "2i", 0.3402, 0.6798, 0.9992], ["H", "2i", 0.3873, 0.5921, 0.8425], ["H", "2i", 0.4358, 0.5903, 0.4238], ["H", "2i", 0.5172, 0.7526, 0.4672], ["O", "2i", -0.0517, 0.56, 0.1349], ["O", "2i", 0.2516, 0.3746, 0.9622], ["O", "2i", 0.1985, 0.1387, 0.4842], ["O", "2i", 0.2839, 0.9671, 0.643], ["O", "2i", 0.3901, 0.6633, 0.6804], ["N", "2i", 0.1703, 0.3256, 0.9107], ["N", "2i", 0.3288, 0.8338, 0.6991]], "relaxed_in": "r²SCAN+rVV10", "before_relaxation": {"source": "a measured one from the Crystallography Open Database", "space_group": "P-1", "cell": {"a": 6.935, "b": 7.859, "c": 15.311, "alpha": 81.9, "beta": 77.83, "gamma": 64.12}, "sites": [["C", "2i", 0.0434, 0.4306, 0.3523], ["C", "2i", 0.1409, 0.2279, 0.3276], ["C", "2i", 0.1582, 0.1815, 0.2414], ["C", "2i", 0.1876, 0.1257, 0.8932], ["C", "2i", 0.2063, 0.0761, 0.8079], ["C", "2i", 0.2167, 0.0803, 0.3922], ["C", "2i", 0.2237, 0.0575, 0.0548], ["C", "2i", 0.2488, 0.9933, 0.2178], ["C", "2i", 0.2544, 0.9966, 0.9655], ["C", "2i", 0.2736, 0.9402, 0.1274], ["C", "2i", 0.3018, 0.8855, 0.7931], ["C", "2i", 0.3066, 0.8908, 0.3717], ["C", "2i", 0.3206, 0.8503, 0.2846], ["C", "2i", 0.3485, 0.8047, 0.9455], ["C", "2i", 0.3733, 0.7486, 0.8608], ["C", "2i", 0.3867, 0.7348, 0.4424], ["H", "2i", 0.062, 0.435, 0.4122], ["H", "2i", 0.1081, 0.2783, 0.198], ["H", "2i", 0.1088, 0.5119, 0.6512], ["H", "2i", 0.1148, 0.4983, 0.3117], ["H", "2i", 0.1565, 0.1673, 0.7623], ["H", "2i", 0.1654, 0.187, 0.0621], ["H", "2i", 0.2343, 0.0434, 0.5064], ["H", "2i", 0.2687, 0.7454, 0.4904], ["H", "2i", 0.3301, 0.8113, 0.1191], ["H", "2i", 0.3795, 0.7245, 0.2702], ["H", "2i", 0.3957, 0.7124, 0.991], ["H", "2i", 0.4371, 0.6207, 0.8494], ["H", "2i", 0.4426, 0.6142, 0.4168], ["H", "2i", 0.4999, 0.7452, 0.465], ["O", "2i", 0.1003, 0.5798, 0.1064], ["O", "2i", 0.1961, 0.4015, 0.9243], ["O", "2i", 0.1981, 0.1332, 0.4755], ["O", "2i", 0.2666, 0.9555, 0.6448], ["O", "2i", 0.4033, 0.6614, 0.6905], ["N", "2i", 0.0875, 0.3311, 0.9048], ["N", "2i", 0.3261, 0.8298, 0.703]]}}, "measured": ["The calculation began from the structure of COD 4031338 (Stock et al., The Journal of organic chemistry, 2015, doi:10.1021/acs.joc.5b00983)."], "notes_on_the_results": {"notes": ["DFT reaches this structure both by itself and after a learned potential has taken the relaxation's first steps. No distortion of lower symmetry was looked for, except any that an order of spins or orbitals brings, so the crystal may be unstable against one.", "The crystal's relaxation moved far from the starting structure.", "Its volume ends 7% smaller than in the measured structure from which it began. The calculation leaves out thermal and zero-point expansion.", "The strongest bonds, judged by their lengths, form separate C₁₆H₁₄O₅N₂ groups, and the shortest contact between those is H–O at 1.84 Å. Between atoms other than H it is O–O at 2.70 Å.", "No moments survive from a start with parallel spins.", "The band gap is indirect, from the zone-boundary point k = (0.5, 0.5, 0) to the zone-boundary point k = (0.5, 0, 0.5). The least direct gap lies at the zone-boundary point k = (0.5, 0, 0). Here k is in the reciprocal axes of the conventional cell.", "In our tests on crystals of molecules, so narrow a gap in r²SCAN+rVV10 was typically 25 to 40% narrower than HSE06's, which may itself be too narrow."]}, "run_times": {"relaxation_and_ground_state": ["The learned potential PET-MAD, first guess at the structure, which DFT may not use (74 atoms): 2.9 min on 4 vCPUs (AMD EPYC).", "r²SCAN+rVV10 single point, 2 runs (74 atoms, 18 k-points, spin-polarised): 16 to 39 s each on 16 vCPUs.", "r²SCAN+rVV10 relaxation, 5 runs (74 atoms): from 10 s (12 k-points, 2 steps) to 2.4 min (18 k-points, 17 steps) on 16 vCPUs (Intel Xeon), summing to 4.9 min.", "r²SCAN+rVV10 single point with band energies, 3 runs (74 atoms, 18 k-points): from 12 s (bands at 15 k-points) to 58 s (bands at 71 k-points) on 16 vCPUs, summing to 2.1 min.", "Together these used 2.3 vCPU-hours."]}}